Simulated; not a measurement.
{"formula": "CaPtV2O8", "space_group": "P-3m1", "property": "band gap", "method": {"name": "HSE06, without phonons or spin–orbit coupling, but for the values that name the coupling", "program": "dft", "known_error": "We have no test on such crystals, and in our tests on nine compounds of Pd, Pt or Ir without moments, none an oxide, fluoride or chloride, HSE06 missed the measured gap by 0.3 eV on average, either way."}, "notes": ["If this gap lies between the filled and the empty d levels of Pt, excitations within that shell can absorb light far below it.", "HSE06's band edges were sought on its k-mesh, at points where the ground state's bands lie at or near their edges, and where its own levels pointed to a narrower gap. So a place that symmetry doesn't fix is usually taken from those bands, and is only rough.", "The change that spin–orbit coupling makes to the gap is from HSE06 made self-consistent with it.", "Coordinates of k are in the reciprocal axes of the conventional cell."], "values": {"band_gap_eV": 3.39, "gap_type": "indirect", "valence_top_at": "L", "conduction_bottom_at": "near k = (0.22, 0.22, 0)", "least_direct_gap_eV": 3.54, "least_direct_gap_at": "near k = (0.29, 0.13, 0.49)", "band_gap_with_spin_orbit_eV": 3.37, "least_direct_gap_with_spin_orbit_eV": 3.49}, "structure": {"cell": {"a": 5.512, "c": 6.39}, "sites": [["Ca", "1a", 0, 0, 0], ["Pt", "1b", 0, 0, 0.5], ["V", "2d", "1/3", "2/3", 0.2293], ["O", "2d", "1/3", "2/3", 0.9758], ["O", "6i", 0.1576, 0.8424, 0.3009]], "relaxed_in": "r²SCAN", "starting_structure": "a calculated one from the Alexandria database"}, "ground_state": {"method": "r²SCAN", "program": "dft", "energy_above_hull_meV_per_atom": 82, "band_gap_eV": 2.15, "band_gap_with_spin_orbit_eV": 2.12, "magnetic_order": "none"}, "run_times": {"this_property": ["HSE06 single point with band energies, 2 runs (12 atoms): 13 s (3×3×3 k-mesh, bands at 3 k-points) and 21 s (4×4×4 k-mesh, bands at 4 k-points) on 16 vCPUs (AMD EPYC).", "HSE06+SOC single point with band energies (12 atoms, 3×3×3 k-mesh, bands at 3 k-points): 1.9 min on 16 vCPUs (AMD EPYC).", "Together these used 40 vCPU-minutes."]}}